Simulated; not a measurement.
{"formula": "SrCu3Ga2", "space_group": "Cmcm", "property": "optical response and colour of a metal", "method": {"name": "r²SCAN", "program": "dft", "known_error": "In our tests on 21 metals, its reflectance near 633 nm missed the measured one by 4 percentage points in the median, but by 19 to 28 in copper, TiN and AuAl₂, and in an earlier test by 38 in VN."}, "notes": ["The spectrum is that of independent particles, without local fields or spin–orbit coupling. The free electrons' damping isn't calculated, but taken as 0.1 eV. The transitions between bands are smeared by 0.1 eV, and their lifetimes, which would smooth peaks and dips, are left out.", "A reflectance is a flat surface's at normal incidence, and the colour is that of its mirror reflection in daylight. They and ε are means over polarisations. The film is free-standing and has that mean ε, and the sunlight is AM1.5G. The sphere is far smaller than the wavelength, and a value for a range is a mean over photon energy.", "r²SCAN puts the filled d bands of Cu too high, so any transitions from them begin too low, in a true metal by some tenths of an eV.", "The lowest plasmon is taken as the first energy at which ε₁ rises through zero with an ε₂ under 2, or under 5 if that zero is sharp. The strongest peak of energy loss can lie far higher. Over 8 eV ε₁ often grazes zero, so the plasmon can be many eV wide, and another zero could have counted. Its energy hasn't been tested against measurement."], "values": {"unscreened_plasma_energy_of_free_electrons_eV": 3.9, "least_unscreened_plasma_energy_over_polarisations_eV": 3.53, "polarisation_of_plasmon_and_onset": "along c", "lowest_plasmon_eV": 12.16, "interband_onset_eV": null, "reflectance_percent": {"450 nm": 48, "550 nm": 57, "633 nm": 66, "650 nm": 66}, "permittivity_at_633_nm": {"ε1": -11, "ε2": 17}, "interband_ε2": {"0.5 eV": 83, "0.75 eV": 41, "1 eV": 34, "1.25 eV": 28, "1.5 eV": 27, "2 eV": 16, "3 eV": 11, "5 eV": 5.3}, "plasmonic_quality_−ε1/ε2_at_633_nm": 0.63, "colour_CIELAB": {"L*": 81, "a*": 2, "b*": 9, "C*": 10}, "sunlight_absorbed_by_an_opaque_piece_percent": 37, "daylight_through_a_10_nm_film_percent": 31, "width_of_hyperbolic_range_eV": 0.0, "absorption_of_a_small_sphere_in_water_um2_per_um3": {"400 to 700 nm": 21, "700 to 1350 nm": 4.9}, "mean_interband_ε2_from_800_to_2500_nm": 38}, "structure": {"cell": {"a": 10.036, "b": 8.065, "c": 5.205}, "sites": [["Sr", "4c", 0, 0.1802, 0.25], ["Cu", "4c", 0, 0.575, 0.25], ["Cu", "8g", 0.1931, 0.7708, 0.25], ["Ga", "8e", 0.2923, 0, 0]], "relaxed_in": "r²SCAN", "starting_structure": "a calculated one from the Alexandria database"}, "ground_state": {"method": "r²SCAN", "program": "dft", "energy_above_hull_meV_per_atom": 43, "magnetic_order": "none"}, "notes_on_the_results": {"notes": ["The free electrons' plasma energy is 3.90 eV (3.5 along a, 3.7 along b and 4.4 along c). The plasmon is given for light polarised along c, where the crystal conducts best. With the transitions between bands, the lowest plasmon lies at 12.16 eV, where that polarisation's ε₁ rises through zero and ε₂, with the free electrons' part, is 0.70.", "For light polarised along c, the ε₂ of the transitions between bands is already over 1 at 0.3 eV, the lowest energy that is looked at, so no onset is given. A clear window, in which it stays under 1 just above the plasmon, is looked for only where the plasmon lies under 5 eV.", "At 633 nm, by axis, ε is −6.9 + 20i along a, −9.9 + 14i along b and −16 + 19i along c. Depending on the polarisation, it reflects 61% along a, 66% along b and 72% along c, a contrast of 11 points.", "The absorption of a small sphere of it in water has no strong, clear peak between 0.5 and 5 eV, but rises to 99 μm² per μm³ by 5 eV. The sphere's plasmon needs ε₁ near −3.5 and a small ε₂.", "From 1.20 eV to 1.53 eV, ε₁ is negative for one polarisation and positive for another, and that is the widest of several such stretches. But to count as hyperbolic it has to be larger in size than ε₂ in both, and no such range is 0.05 eV wide. Within that stretch it comes nearest at 1.40 eV, where ε is 3.1 + 24i along a, −10 + 29i along b and −11 + 30i along c."]}, "run_times": {"this_property": ["r²SCAN single point with independent-particle optics (12 atoms, 288 k-points, 144-point k-mesh for the optics, 168 bands, k·p interpolation between the k-points): 2.1 min on 4 vCPUs (AMD EPYC)."]}}